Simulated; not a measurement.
{"formula": "Sr6YRh(BO3)6", "space_group": "R-3", "property": "point defect", "of": {"defect": "Be on B's site"}, "method": {"name": "r²SCAN supercell at one k-point, searched from several starting structures in PBEsol, corrected for its size, and set against HSE06's band edges", "program": "VASP 6.6.1, with our DFT code for the band edges and the permittivity, and pydefect 0.10.1 for the correction", "known_error": "Twenty-four acceptors' levels were 0.26 eV from measured ones on average, and mostly too deep; formation energies were 0.5 eV off for Schottky and Frenkel pairs, nearly all in halides, and a like calculation of neutral oxygen vacancies was 0.8 eV off."}, "notes": ["Charges from +3 to −1 were calculated, in a supercell of 128 atoms whose images lie 12.2 Å apart. There, at one mean-value k-point, away from Γ, VASP relaxed 14 defect structures with PBEsol, and then, with r²SCAN, the best at each charge that the defect held. A relaxation stops, often at its first step in the second functional, once it is predicted to gain under 4 meV more in the first or 8 meV in the second, and that gain is counted. One that runs out of steps may have up to 50 meV left. The size correction (after Kumagai and Oba) uses a static permittivity of 10.1 to 10.3 by axis.", "Only the nearest neighbours are listed, so longer bonds may be left out.", "The remaining notes are on the crystal's structure and ground state.", "In our tests on compounds of Rh, Ir, Pd, Pt or Au with oxygen or a halogen, the gap in r²SCAN was typically 30 to 50% narrower than HSE06's, which may itself be too wide."], "caution": "Some of these results are doubtful; see the notes after them.", "structure": {"cell": {"a": 12.231, "c": 9.116}, "sites": [["Sr", "18f", 0.0427, 0.4708, 0.3034], ["Y", "3a", 0, 0, 0], ["Rh", "3b", 0, 0, 0.5], ["B", "18f", 0.0562, 0.1928, 0.2408], ["O", "18f", 0.0071, 0.2631, 0.1873], ["O", "18f", 0.0322, 0.8726, 0.1534], ["O", "18f", 0.0419, 0.1631, 0.3895]], "relaxed_in": "r²SCAN", "starting_structure": "a calculated one from the Materials Cloud three-dimensional crystals database, as copied in the data set Massive Atomic Diversity"}, "values": {"stable_charges": null, "transition_levels": null, "formation_energy_with_fermi_level_at_valence_band_top_eV": null, "formation_energy_with_fermi_level_in_mid_gap_eV": null}, "ground_state": {"method": "r²SCAN", "program": "our DFT code", "energy_above_hull_meV_per_atom": 0, "magnetic_order": "none"}, "notes_on_the_results": {"notes": ["The band edges are HSE06's, by our DFT code, 4.4 eV apart. Aligned by the mean electrostatic potential, HSE06's valence-band top lies 1.10 eV below r²SCAN's, and its conduction-band bottom 0.54 eV above r²SCAN's, whose gap is 2.75 eV with the supercell's settings. Unless it is said below, a deep level stays put while those edges move, so its depth changes by that edge's shift.", "The defect's levels aren't settled, since at a charge of +3, +1 and 0 a run didn't finish or didn't settle.", "The study goes on without counting those runs of the defect, so none of the numbers below is settled. As the Fermi level rises through the gap, the defect's charge goes from +2 to 0, then −1. (+2/0) lies 0.23 eV above the valence-band top and 4.16 eV below the conduction-band bottom. It takes more than one electron at once (negative U), and there the charge +1 lies 0.56 eV higher. (0/−1) lies 1.44 eV above the valence-band top and 2.95 eV below the conduction-band bottom. A missing state could only deepen the acceptor level.", "At a charge of −1, it has 3 O at 1.50 to 1.55 Å, where B had 3 O at 1.36 to 1.39 Å. At a charge of 0, with one unpaired electron and 61% of the atoms' spin on one Rh, it has 3 O at 1.49 to 1.56 Å, where B had 3 O at 1.36 to 1.39 Å. At a charge of +2, with one unpaired electron and 53% of the atoms' spin on one Rh, it has 4 O at 1.51 to 1.63 Å, where B had 3 O at 1.36 to 1.39 Å, and lies 0.8 Å off the site, and one O atom has moved 0.7 Å off its site, and two O have formed a bond of 1.54 Å.", "Formation energy, not settled: 0.69 eV with the Fermi level in mid-gap (0.98 eV at the valence-band top and −1.51 eV at the conduction-band bottom), under the conditions of growth that favour the defect most, with chemical potentials, counted from the elements at 0 K, of −4.86 eV for Be and −5.52 eV for B, in equilibrium with O₂ gas at 1000 K and 1 bar, solid Sr₃(BO₃)₂ from the Materials Project, solid BeO from the Materials Project and solid YRhO₃ from the Materials Project. Where the energy is below zero, the defect would form until it had moved the Fermi level.", "At a charge of 0 the defect can capture an electron from the conduction-band bottom, which frees 2.95 eV. Its luminescence isn't settled, since its levels aren't, so these numbers are only for information. The atoms then move, by 1.9 amu^½ Å in mass-weighted distance, and give 0.79 eV to phonons, so the emission peaks at 2.16 eV. Of that relaxation, 0.30 eV is the correction for the cell's size, mostly for the ions' polarisation beyond it. The motion and its forces are only those within the cell. By the forces that set off that motion, the phonons' mean energy is 89 meV, and so the Huang–Rhys factor is 8.9. That makes the band 0.62 eV wide at half its height in the cold, and 0.64 eV at 300 K. The two states' parabolas cross 1.5 eV up, which is the classical barrier to capture without light. Any error in HSE06's gap passes into these energies.", "At a charge of +3, +1 and 0 at least one starting structure didn't settle, or rearranged the whole cell, and is left out. That near the valence-band top, and at so high a charge, (+2/0) may not lie in the gap at all, given the error of the correction for the cell's size. (+2/0) lies inside r²SCAN's own valence band, and is in the gap only if it really stays put while that edge moves to HSE06's."]}, "run_times": {"this_property": ["Our DFT code, r²SCAN single point (32 atoms, 3×3×3 k-mesh): 12 s on 4 vCPUs (AMD EPYC).", "Our DFT code, HSE06 single point with band energies (32 atoms, 3×3×3 k-mesh, bands at 2 k-points): 1.7 min on 16 vCPUs (AMD EPYC).", "Our DFT code, r²SCAN single point with band energies (32 atoms, 4×4×4 k-mesh, bands at 4 k-points): 8 s on 16 vCPUs (AMD EPYC).", "Our DFT code, r²SCAN DFPT Γ-point phonons, permittivity and Born charges with their ground state (32 atoms, 54 k-points, further k-points of its own for the field's response): 95 s on 16 vCPUs (AMD EPYC).", "pydefect, finite-size charge corrections, 13 runs: 2 to 4 s each on 4 vCPUs, summing to 34 s.", "Its runs, timed or not, include those on the perfect crystal, and any on an element, but not those behind its hull of competing phases."]}}